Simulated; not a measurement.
{"formula": "Ca2YTaO6", "space_group": "P2_1/c", "property": "relaxed structure and formation energy", "method": {"name": "r²SCAN", "program": "dft", "known_error": "On oxides and halides in our tests, it missed measured formation enthalpies by 0.07 eV per atom and volumes by 1% on average. Its competing phases and elements may have used any of our builds. Put on one zero, their energies agreed within 0.13 meV per atom in nine of ten, but about one magnetic run in fifty ended in another state."}, "notes": ["A learned potential took the relaxation's first steps, and DFT finished it. No distortion of lower symmetry was looked for, except any that an order of spins or orbitals brings, so the crystal may be unstable against one.", "The values with spin–orbit coupling rest on a further run, with no atom moved. All the others leave it out.", "The hull is built from a list of measured and predicted phases of these elements, in the same method. Most of those were relaxed by a learned potential and then loosely by DFT, which in a few left the potential's cell as it was.", "In our tests the cohesive energies of 22 transition metals missed by 0.4 eV per atom on average, and a compound carries its elements' errors in proportion.", "A label such as O1 counts that element's sites, in the structure's order.", "The formation energy is relative to fcc Ca, hcp Y (ferromagnetic in r²SCAN, unlike the real metal; the moments lower that metal by about 40 meV per Y atom), bcc Ta and O₂ molecules.", "In a wide-gap oxide of Ti, V, Nb, Ta, Mo or W, the gap in r²SCAN is typically 0 to 15% below the measured edge of absorption, by our tests."], "values": {"formation_energy_eV_per_atom": -3.472, "energy_above_hull_meV_per_atom": 2, "cohesive_energy_eV_per_atom": 6.8, "band_gap_eV": 4.6, "gap_is_direct": false, "least_direct_gap_eV": 4.68, "density_g_per_cm3": 5.67, "volume_Å3_per_atom": 13.07, "magnetic_order": "none", "formation_energy_with_spin_orbit_eV_per_atom": -3.471, "band_gap_with_spin_orbit_eV": 4.56, "least_direct_gap_with_spin_orbit_eV": 4.61, "dimensions_of_bonding": 3, "is_polar": false, "nearest_neighbours_Å": {"Ta–O": 1.98, "Y–O": 2.23, "Ca–O": 2.32}, "neighbours": {"Ca": "8 O at 2.32 to 2.94 Å [1 more O at 3.39 Å]", "Y": "6 O (2 at 2.23, 2 at 2.25 and 2 at 2.26 Å) [YO₆ octahedron, angles 86 to 94°]", "Ta": "6 O (2 at 1.98 and 4 at 2.00 Å) [TaO₆ octahedron]", "O1": "1 Ta at 2.00 Å, 1 Y at 2.26 Å and 2 Ca at 2.32 and 2.42 Å", "O2": "1 Ta at 1.98 Å, 1 Y at 2.23 Å and 3 Ca (1 at 2.34, 1 at 2.69 and 1 at 2.83 Å)", "O3": "1 Ta at 2.00 Å, 1 Y at 2.25 Å and 3 Ca (1 at 2.36, 1 at 2.62 and 1 at 2.94 Å)"}, "shortest_distances_of_other_pairs_Å": {"Ca–Y": 3.27, "Ca–Ta": 3.3, "Ca–Ca": 3.92}, "lowest_mixture_of_other_formulas": [{"formula": "Ca4Ta2O9", "space_group": "P2_1/c", "share_of_atoms": 0.75, "formation_energy_eV_per_atom": -3.342, "structure_is_from": "the Materials Project"}, {"formula": "Y2O3", "space_group": "Ia-3", "share_of_atoms": 0.25, "formation_energy_eV_per_atom": -3.871, "structure_is_from": "the Materials Project"}], "energy_above_that_mixture_meV_per_atom": 2}, "structure": {"cell": {"a": 5.585, "b": 5.814, "c": 9.792, "beta": 124.7}, "sites": [["Ca", "4e", 0.2613, 0.0537, 0.7465], ["Y", "2a", 0, 0, 0], ["Ta", "2d", 0.5, 0, 0.5], ["O", "4e", 0.1539, 0.0486, 0.2668], ["O", "4e", 0.2651, 0.6835, 0.0544], ["O", "4e", 0.3876, 0.215, 0.0659]], "relaxed_in": "r²SCAN", "before_relaxation": {"source": "a calculated one from the Alexandria database", "space_group": "P2_1/c", "cell": {"a": 5.636, "b": 5.865, "c": 9.884, "beta": 124.67}, "sites": [["Ca", "4e", 0.2611, 0.0525, 0.746], ["Y", "2a", 0, 0, 0], ["Ta", "2d", 0.5, 0, 0.5], ["O", "4e", 0.1535, 0.0489, 0.267], ["O", "4e", 0.2657, 0.6839, 0.0546], ["O", "4e", 0.3878, 0.2155, 0.0666]]}}, "notes_on_the_results": {"notes": ["Through its 8 O, Ca shares faces with 1 Y and 1 Ta, edges with 4 Ca, 2 Y and 2 Ta, and corners with 6 Ca, 1 Y and 1 Ta. Through its 6 O, Y shares faces with 2 Ca, edges with 4 Ca, and corners with 2 Ca and 6 Ta. Through its 6 O, Ta shares faces with 2 Ca, edges with 4 Ca, and corners with 2 Ca and 6 Y.", "Another structure of this formula, one built by analogy with a form of Ca₂NdTaO₆, in space group Pc, lies 13 meV per atom above the crystal.", "The relaxed crystal is itself among the listed phases, one from Alexandria.", "No moments survive from a start with parallel spins.", "The band gap is indirect, from the zone-boundary point k = (0.5, 0, 0) to Γ. The least direct gap lies at Γ. Here k is in the reciprocal axes of the conventional cell."]}, "run_times": {"relaxation_and_ground_state": ["The learned potential PET-MAD, first guess at the structure, which DFT may not use (20 atoms): 11 s on 4 vCPUs (AMD EPYC).", "r²SCAN single point, 2 runs (20 atoms): 10 s (24 k-points) and 19 s (36 k-points, spin-polarised) on 4 vCPUs (AMD EPYC).", "r²SCAN single point (20 atoms, 150 k-points): 9 s on 16 vCPUs (AMD EPYC).", "r²SCAN relaxation (20 atoms, 36 k-points, 4 steps): 7 s on 16 vCPUs (AMD EPYC).", "r²SCAN single point with band energies, 2 runs (20 atoms, 36 k-points): 9 s (bands at 35 k-points) and 21 s (bands at 97 k-points) on 16 vCPUs.", "r²SCAN+SOC single point with band energies (20 atoms, 24 k-points, bands at 13 k-points): 17 s on 16 vCPUs (AMD EPYC).", "Together these used 19 vCPU-minutes."]}}